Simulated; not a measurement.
{"formula": "YTaO4", "space_group": "P2/c", "property": "Raman spectrum", "method": {"name": "harmonic modes at Γ, from force constants, Born charges and Raman tensors by perturbation theory in r²SCAN, with Placzek's formula for a powder's areas at 532 nm and 300 K, off resonance", "program": "The DFT code, with our own scripts for the modes, their symmetries and their areas", "known_error": "In our tests on 40 insulators, half of 110 measured Raman lines were met within 1.4%, and nine in ten within 7%; the line of largest area was the one that is measured strongest in 8 of 10 crystals (whose spectra we took from memory), and no efficiency was set against a measured one."}, "notes": ["Strongest means of largest area. Widths aren't calculated, and a narrow line may stand taller.", "The values leave out spin–orbit coupling.", "The remaining notes are on the crystal's structure and ground state.", "In a wide-gap oxide of Ti, V, Nb, Ta, Mo or W, the gap in r²SCAN is typically 0 to 15% below the measured edge of absorption, by our tests."], "structure": {"cell": {"a": 5.115, "b": 5.459, "c": 5.305, "beta": 96.47}, "sites": [["Y", "2e", 0, 0.2339, 0.25], ["Ta", "2f", 0.5, 0.6947, 0.25], ["O", "4g", 0.2513, 0.0841, 0.5994], ["O", "4g", 0.2683, 0.4367, 0.9925]], "relaxed_in": "r²SCAN", "starting_structure": "a measured one from the Crystallography Open Database"}, "values": {"lines_allowed_by_symmetry": 18, "strongest_line_cm-1": 815, "strongest_line_percent_of_area": 28, "strongest_line_efficiency_1e-9_per_cm_per_sr": 200, "total_efficiency_1e-9_per_cm_per_sr": 730, "lines": [{"frequency_cm-1": 120, "symmetry": "Bg", "area_percent_of_strongest": 13, "kinetic_energy_and_motion": "Ta 79%, Y 17%"}, {"frequency_cm-1": 210, "symmetry": "Ag", "area_percent_of_strongest": 26, "kinetic_energy_and_motion": "O 64%, Y 35%"}, {"frequency_cm-1": 228, "symmetry": "Ag", "area_percent_of_strongest": 34, "kinetic_energy_and_motion": "O 45%, Y 32%, Ta 23%"}, {"frequency_cm-1": 281, "symmetry": "Ag", "area_percent_of_strongest": 50, "kinetic_energy_and_motion": "O 79%"}, {"frequency_cm-1": 349, "symmetry": "Bg", "area_percent_of_strongest": 15, "kinetic_energy_and_motion": "O 95%"}, {"frequency_cm-1": 416, "symmetry": "Ag", "area_percent_of_strongest": 41, "kinetic_energy_and_motion": "O 98%"}, {"frequency_cm-1": 505, "symmetry": "Ag", "area_percent_of_strongest": 28, "kinetic_energy_and_motion": "O 100%; stretches Ta–O"}, {"frequency_cm-1": 656, "symmetry": "Bg", "area_percent_of_strongest": 26, "kinetic_energy_and_motion": "O 98%; stretches Ta–O"}, {"frequency_cm-1": 815, "symmetry": "Ag", "area_percent_of_strongest": 100, "kinetic_energy_and_motion": "O 97%; stretches Ta–O"}], "other_lines_cm-1": [120, 158, 167, 184, 298, 422, 507, 665, 693], "optical_modes_by_where_symmetry_allows_them": {"Raman": "8Ag + 10Bg", "infrared": "7Au + 8Bu"}, "mean_electronic_permittivity": 4.3}, "ground_state": {"method": "r²SCAN", "program": "dft", "energy_above_hull_meV_per_atom": 0, "magnetic_order": "none"}, "notes_on_the_results": {"notes": ["Of the 18 lines, 9 are described in full. What is described has about 92% of the area, and takes in the 8 strongest.", "A separate calculation of its harmonic spectrum, by frozen waves, found no imaginary mode at its own wavevectors."]}, "run_times": {"this_property": ["r²SCAN DFPT Γ-point phonons, permittivity and Born charges with their ground state (12 atoms, 72 k-points, 288-point k-mesh for the field's response in a reduced basis): 3.5 min on 16 vCPUs (AMD EPYC).", "r²SCAN DFPT Raman tensors and χ⁽²⁾ with their ground state (12 atoms, 3×3×3 k-mesh, 4×4×4 k-mesh for the field's response in a reduced basis): 3.0 min on 16 vCPUs (AMD EPYC).", "Together these used 1.7 vCPU-hours."]}}